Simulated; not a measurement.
{"formula": "ZnAs", "space_group": "Pbca", "property": "point defect", "of": {"defect": "C on As's site"}, "method": {"name": "HSE06 supercell at one k-point, with the atoms held where r²SCAN left them after a search in PBEsol, and corrected for its size", "program": "VASP 6.6.1, with our DFT code for the band gap and the permittivities, and pydefect 0.10.1 for the correction"}, "notes": ["Charges from +1 to −1 were calculated, in a supercell of 64 atoms whose images lie 11.4 Å apart. There, at one mean-value k-point, away from Γ, VASP relaxed ten defect structures with PBEsol, and then, with r²SCAN, the best at each charge that the defect held. A relaxation stops, often at its first step in the second functional, once it is predicted to gain under 4 meV more in the first or 8 meV in the second, and that gain is counted. One that runs out of steps may have up to 50 meV left. The size correction (after Kumagai and Oba) uses a static permittivity of 21 to 25 by axis.", "Only the nearest neighbours are listed, so longer bonds may be left out.", "A shallow level's depth isn't the hybrid's own, since the model takes its mass and permittivity from the study in r²SCAN."], "caution": "Some of these results are doubtful; see the notes after them.", "values": {"host_band_gap_eV": 0.9, "stable_charges": [0, -1], "transition_levels": [{"charges": "0/-1", "above_valence_band_eV": 0.0, "below_conduction_band_eV": 0.9, "kind": "shallow acceptor"}]}, "structure": {"cell": {"a": 5.676, "b": 7.24, "c": 7.563}, "sites": [["Zn", "8c", 0.0361, 0.1149, 0.1333], ["As", "8c", 0.1367, 0.5738, 0.8991]], "relaxed_in": "r²SCAN", "starting_structure": "a measured one from the Crystallography Open Database"}, "ground_state": {"method": "r²SCAN", "program": "our DFT code", "energy_above_hull_meV_per_atom": 23, "magnetic_order": "none"}, "notes_on_the_results": {"notes": ["VASP then ran HSE06 on two of the defect's structures and on the perfect cell, with the atoms held. Those are the states that were stable in r²SCAN or might become so, and the hybrid hasn't tested any other charge. The valence-band top is the perfect cell's highest level, moved by r²SCAN's step from its k-point to the true top, and the gap of 0.9 eV is HSE06's by our DFT code.", "As the Fermi level rises through the gap, the defect's charge goes from 0 to −1. (0/−1) is shallow: no deeper state of its hole was found, and a hydrogen-like model with a calculated band mass of 0.32 free-electron masses binds it by under 0.01 eV. No positive state was found to be stable in the gap.", "Counting from the valence-band top, the study from r²SCAN's energies, in the same gap, has (0/−1) shallow, under 0.01 eV from the valence-band top by a hydrogen-like model.", "At a charge of −1, it has 1 As at 2.03 Å and 4 Zn at 2.07 to 2.26 Å, where As had 1 As at 2.43 Å and 4 Zn at 2.47 to 2.66 Å.", "In HSE06 some of the charge is in a band at a charge of 0, so that state is left out.", "These further numbers aren't settled. A state at a charge of 0 isn't counted, since some of the charge is in a band. If it is counted, then by HSE06's own states, at 0 and −1, (0/−1) lies 0.30 eV inside the valence band. The energy of so spread a hole depends on the cell. At its one k-point, the perfect crystal's highest filled level lies 0.53 eV below the valence-band top, and the hole gains up to 0.11 eV by exchange with itself.", "The remaining notes are on the crystal's structure and ground state.", "At its size, the gap in r²SCAN is typically 20 to 40% too narrow, by our tests, and can be under half the real one."], "on_the_method": {"known_error": "Only two deep acceptors' levels were checked, which were 0.06 and 0.13 eV deeper than measured."}}, "run_times": {"this_property": ["Our DFT code, r²SCAN single point (16 atoms, 36 k-points): 6 s on 4 vCPUs (Intel Xeon 6975P-C).", "Our DFT code, HSE06 single point with band energies (16 atoms, 54 k-points, bands at 7 k-points): 4.7 min on 16 vCPUs (AMD EPYC).", "Our DFT code, r²SCAN single point with band energies (16 atoms, 64 k-points, bands at 4 k-points): 10 s on 4 vCPUs (Intel Xeon 6975P-C).", "Our DFT code, r²SCAN DFPT Γ-point phonons, permittivity and Born charges with their ground state (16 atoms, 72 k-points, 336-point k-mesh for the density and further k-points of its own for the field's response): 9 s on one H100 GPU.", "pydefect, finite-size charge corrections, 10 runs: 2 to 3 s each on 4 vCPUs (AMD EPYC), summing to 26 s.", "Its runs, timed or not, include those on the perfect crystal, and the semilocal search for the defect's structures."]}}